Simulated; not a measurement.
{"formula": "PtAgAu4", "space_group": "Cmmm", "property": "orbital make-up of the electronic states", "method": {"name": "r²SCAN, with Löwdin's projections of the states", "program": "our DFT code", "known_error": "In our tests on 61 crystals, our DFT code and VASP agreed within 0.05 eV on a centre and 1 point on a share nine times in ten, but another choice of orbitals often changes a share by 10 to 60% of itself, and typically moves a centre by 0.1 eV, or by 0.3 for an early metal's d and 0.7 for a metal's p."}, "notes": ["Our DFT code projects the states on free atoms' orbitals, made orthogonal by Löwdin's method, and our own script averages over energy, so counts and shares are approximate.", "A shell's centre is the mean energy of the middle 80% of its filled states, over all its element's atoms, and its marks are the means around their 10% and 90% points. Its count includes its share of the bonds, so a formally empty shell has one too.", "Energies are from the Fermi level, and states are counted down to −12 eV. A shell may have gaps between its marks, so its centre is a mean and needn't be a level. Weight in a distant band can pull a mark far out, and the centre too.", "Densities of states are of both spins, and are converged to about 5%, except beside narrow peaks and in dips. Those at the Fermi level are averaged over about 0.1 eV, so beside a steep edge they take in its tail.", "These states are calculated without spin–orbit coupling, which would split Au 5d and Pt 5d."], "caution": "Some of these results are doubtful; see the notes after them.", "values": {"filled_shells": {"Pt 5d": {"electrons_per_atom": 9.3, "centre_eV": -2.34, "lower_mark_eV": -5.3, "upper_mark_eV": -0.9}, "Ag 4d": {"electrons_per_atom": 9.8, "centre_eV": -4.4, "lower_mark_eV": -6.1, "upper_mark_eV": -2.3}, "Au 5d": {"electrons_per_atom": 9.8, "centre_eV": -4.17, "lower_mark_eV": -6.2, "upper_mark_eV": -2.0}}, "states_at_the_fermi_level_per_eV_per_atom": 0.26, "mean_states_per_eV_per_atom_in_ranges_from_the_fermi_level": {"−1.5 to 0 eV": 0.78, "−0.3 to 0 eV": 0.35, "0 to 0.3 eV": 0.25, "0 to 1.5 eV": 0.26}, "shares_at_the_fermi_level_percent": {"Au 5d": 22, "Pt 5d": 21, "Ag 4d": 3, "the rest": 54}, "states_at_the_fermi_level_per_eV_per_atom_of_its_element": {"Pt 5d": 0.32, "Ag 4d": 0.05, "Au 5d": 0.088}}, "structure": {"cell": {"a": 4.174, "b": 11.931, "c": 4.11}, "sites": [["Pt", "2a", 0, 0, 0], ["Ag", "2c", 0.5, 0, 0.5], ["Au", "4i", 0, 0.3346, 0], ["Au", "4j", 0, 0.1632, 0.5]], "relaxed_in": "r²SCAN", "starting_structure": "a calculated one from the Alexandria database"}, "ground_state": {"method": "r²SCAN", "program": "our DFT code", "energy_above_hull_meV_per_atom": 18, "magnetic_order": "none"}, "notes_on_the_results": {"notes": ["Within 1.5 eV of the Fermi level the density of states, per eV and atom and averaged over about 0.1 eV, is highest (1.66) at −1.35 eV. Within 1.5 eV of the Fermi level it is lowest (0.24) at +0.55 eV.", "The rest of the states lies in shells that aren't named, such as most elements' outer s, or in no orbital, as between the atoms. At the Fermi level it is so large that the named shells are a poor description. Most metals' empty p shells aren't projected on, so their neighbours' counts and shares take in part of that weight."]}, "run_times": {"this_property": ["Our DFT code, r²SCAN single point with density of states (6 atoms, 9×9×9 k-mesh, 4,624-point k-mesh for the density of states): 20 s on 16 vCPUs (AMD EPYC)."]}}